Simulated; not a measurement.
{"formula": "YFe4Ge6", "space_group": "I-42m", "property": "magnetic moments under pressure", "method": {"name": "r²SCAN, from cells of slightly less and more volume with the shape and atoms relaxed, at 0 K", "program": "dft", "known_error": "In our tests of r²SCAN on three strongly magnetic metals, the net moment's fall with pressure was within 12% of the measured one in two of them, but three times too small in YFe₂, and in 29 crystals whose d ln m/d ln V was 1 or more, another meta-GGA found no magnetic order in half, and typically differed by a factor of two in the rest."}, "notes": ["The remaining notes are on the crystal's structure and ground state.", "r²SCAN puts the magnetic metals Cr, Fe and Co too low in energy beside many of their compounds, so one that has been made can seem unstable, most of all where that element is among its competing phases.", "r²SCAN can give a metal moments that are too large, or that the real one lacks, and can choose the wrong order."], "caution": "The crystal's structure or ground state is in some doubt; see the notes after the results.", "structure": {"cell": {"a": 6.237, "c": 8.692}, "sites": [["Y", "2a", 0, 0, 0], ["Fe", "8i", 0.1607, 0.1607, 0.4136], ["Ge", "4c", 0, 0.5, 0], ["Ge", "8i", 0.1857, 0.1857, 0.7018]], "relaxed_in": "r²SCAN", "starting_structure": "a calculated one from the Open Quantum Materials Database"}, "values": {"log_moment_slope_with_log_volume": 4.73, "hydrostatic_bulk_modulus_GPa": 111}, "ground_state": {"method": "r²SCAN", "program": "dft", "energy_above_hull_meV_per_atom": 108, "magnetic_order": "antiferromagnetic"}, "notes_on_the_results": {"notes": ["With 2% less and more volume (steps of 0.02 in ln V), and the shape and atoms relaxed, in the same magnetic order, the pressure changes by +2.37 and −2.08 GPa, which is a bulk modulus of 111 GPa. Each 1% of volume changes a by 0.35% and c by 0.29%.", "The integral of the spin density's size, which is 0.61 μB per atom, changes by −9.37% when squeezed and by +9.57% when stretched, so d ln m/d ln V is 4.73.", "The remaining notes are on the crystal's structure and ground state.", "In its magnetic order, a distortion shifts atoms by up to 0.07 Å, which is averaged out in the structure that is given."]}, "run_times": {"this_property": ["r²SCAN relaxation in a fixed cell, 6 runs (22 atoms, 256 k-points, spin-polarised): from 96 s (2 steps) to 3.5 min (4 steps) on 16 vCPUs, summing to 13 min."]}}